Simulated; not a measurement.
{"formula": "Ba6HfO8", "space_group": "Fm-3m", "property": "large polarons", "method": {"name": "r²SCAN, by Fröhlich's model and Feynman's solution of it, from the band masses, the Born charges and the vibrations at Γ", "program": "dft", "known_error": "In our tests on six simple semiconductors and halides, the electrons' coupling lay within 20% of the value that follows from measurements in five (listed by Devreese, arXiv:cond-mat/0004497) and was half of it in CuCl (whose measured phonon we took from memory), and holes, edges of d or f bands and compounds of Pb, Bi or Po weren't tested."}, "notes": ["Spin–orbit coupling is left out. Where an edge is made of the levels of Hf, other than s levels, it can change that carrier's mass severalfold, and the other values change with the mass.", "Masses are in electron masses, at the polar phonons' energy from each band edge, and α is the Fröhlich coupling. The model leaves out short-range forces, which can trap a carrier whatever its α.", "The remaining notes are on the crystal's structure and ground state.", "The gap in r²SCAN is typically 20 to 30% too narrow, by our tests."], "values": {"electron_frohlich_coupling": 2.92, "electron_polaron_binding_meV": 162, "electron_polaron_mass_m_e": 1.1, "hole_frohlich_coupling": 4.61, "hole_polaron_binding_meV": 263, "hole_polaron_mass_m_e": 5.8, "mean_longitudinal_polar_phonon_meV": 53}, "structure": {"cell": {"a": 10.761}, "sites": [["Ba", "24d", 0, 0.25, 0.25], ["Hf", "4a", 0, 0, 0], ["O", "8c", 0.25, 0.25, 0.25], ["O", "24e", 0.1992, 0, 0]], "relaxed_in": "r²SCAN", "starting_structure": "a calculated one from the Alexandria database"}, "ground_state": {"method": "r²SCAN", "program": "dft", "energy_above_hull_meV_per_atom": 67, "magnetic_order": "none"}, "notes_on_the_results": {"notes": ["ε∞ is 3.65 and ε₀ is 23.3, and 1/ε∞ − 1/ε₀, as a mean over directions, is 0.231. The longitudinal polar modes that screen most lie at about 57 meV.", "Electrons, at Γ: the conductivity mass is 0.62, and α uses ⟨√m⟩² = 0.62. Summed over the polar modes, α is 2.92, and with a mean phonon of 53 meV the length √(ħ/2mω) is 10.8 Å. The polaron is bound by 162 meV, and its mass is 1.1.", "Holes, at Γ: the conductivity mass is 1.8, and α uses ⟨√m⟩² = 1.5, over 3 bands. Summed over the polar modes, α is 4.61, and with a mean phonon of 53 meV the length √(ħ/2mω) is 6.8 Å. The polaron is bound by 263 meV, and its mass is 5.8. The bands' mixing, which is left out, would make the polaron heavier. By direction and band, the masses run from about 0.53 to 2.8 or more, so one mass stands for them only roughly. Another valley at X, 0.06 eV further from the gap, is left out."]}, "run_times": {"this_property": ["r²SCAN DFPT Γ-point phonons, permittivity and Born charges with their ground state (15 atoms, 4×4×4 k-mesh, further k-points of its own for the field's response): 41 s on 16 vCPUs (AMD EPYC).", "r²SCAN single point with band energies, 3 runs (15 atoms, 3×3×3 k-mesh): from 5 s (bands at 3 k-points) to 9 s (bands at 49 k-points) on 4 vCPUs, summing to 21 s.", "Together these used 12 vCPU-minutes."]}}